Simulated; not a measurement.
{"formula": "PuRuAsH2", "space_group": "Cmcm", "property": "orbital make-up of the electronic states", "method": {"name": "r²SCAN, with Löwdin's projections of the states", "program": "our DFT code", "known_error": "In our tests on 61 crystals, our DFT code and VASP agreed within 0.05 eV on a centre and 1 point on a share nine times in ten, but another choice of orbitals often changes a share by 10 to 60% of itself, and typically moves a centre by 0.1 eV, or by 0.3 for an early metal's d and 0.7 for a metal's p."}, "notes": ["Our DFT code projects the states on free atoms' orbitals, made orthogonal by Löwdin's method, and our own script averages over energy, so counts and shares are approximate.", "A shell's centre is the mean energy of the middle 80% of its filled states, over all its element's atoms, and its marks are the means around their 10% and 90% points. Its count includes its share of the bonds, so a formally empty shell has one too.", "Energies are from the Fermi level, and states are counted down to −12 eV, or −17 for Pu 6d, As 4s and As 4p. A shell may have gaps between its marks, so its centre is a mean and needn't be a level. Weight in a distant band can pull a mark far out, and the centre too.", "In reality the 5f states of Pu are much changed by spin–orbit coupling and by correlation, which are left out, so their figures are only a rough guide.", "Densities of states are of both spins, and are converged to about 5%, except beside narrow peaks and in dips. Those at the Fermi level are averaged over about 0.1 eV, so beside a steep edge they take in its tail.", "The rest of the states lies in shells that aren't named, such as most elements' outer s, or in no orbital, as between the atoms. Most metals' empty p shells aren't projected on, so their neighbours' counts and shares take in part of that weight.", "The d shell of Pu is wide enough to take in part of the neighbours' states, so its weight in the filled states and at the Fermi level can be too high.", "The remaining notes are on the crystal's structure and ground state.", "A partly filled 5f shell has several states in r²SCAN, and a calculation can end in one that is up to 0.1 eV per atom above the lowest, with another gap and another ranking of the magnetic orders. In our tests, r²SCAN's volumes for metals with moments on plutonium ran from 6% too small to 10% too large.", "The ground state's moments on plutonium are the spins alone, without the orbital moments that spin–orbit coupling brings. The real moments on plutonium, and their order, may be quite different, and in many such metals they vanish.", "DFT can miss strong correlation in the 5f bands of plutonium, so the real states at the Fermi level may be quite different.", "r²SCAN can give a metal moments that are too large, or that the real one lacks, and can choose the wrong order."], "structure": {"cell": {"a": 3.977, "b": 10.528, "c": 5.939}, "sites": [["Pu", "4c", 0, 0.2923, 0.25], ["Ru", "4a", 0, 0, 0], ["As", "4c", 0, 0.5762, 0.25], ["H", "8f", 0, 0.1593, 0.5645]], "relaxed_in": "r²SCAN", "starting_structure": "a calculated one from the Alexandria database"}, "values": {"filled_shells": {"Pu 6d": {"electrons_per_atom": 2.3, "centre_eV": null, "lower_mark_eV": null, "upper_mark_eV": -1.2}, "Pu 5f": {"electrons_per_atom": 5.4, "centre_eV": -1.13, "lower_mark_eV": -2.4, "upper_mark_eV": -0.4}, "Ru 4d": {"electrons_per_atom": 7.3, "centre_eV": -2.88, "lower_mark_eV": -5.9, "upper_mark_eV": -1.0}, "As 4s": {"electrons_per_atom": 1.4, "centre_eV": -11.87, "lower_mark_eV": -12.5, "upper_mark_eV": -9.0}, "As 4p": {"electrons_per_atom": 3.3, "centre_eV": -4.04, "lower_mark_eV": -6.0, "upper_mark_eV": -1.3}, "H 1s": {"electrons_per_atom": 1.0, "centre_eV": -5.89, "lower_mark_eV": -7.7, "upper_mark_eV": -3.8}}, "states_at_the_fermi_level_per_eV_per_atom": 0.51, "mean_states_per_eV_per_atom_in_ranges_from_the_fermi_level": {"−1.5 to 0 eV": 0.85, "−0.3 to 0 eV": 0.41, "0 to 0.3 eV": 0.83, "0 to 1.5 eV": 0.58}, "shares_at_the_fermi_level_percent": {"Pu 5f": 60, "Ru 4d": 20, "As 4p": 9, "Pu 6d": 7, "H 1s": 1, "As 4s": 1, "the rest": 2}, "states_at_the_fermi_level_per_eV_per_atom_of_its_element": {"Pu 6d": 0.19, "Pu 5f": 1.54, "Ru 4d": 0.52, "As 4s": 0.022, "As 4p": 0.22, "H 1s": 0.014}}, "ground_state": {"method": "r²SCAN", "program": "our DFT code", "energy_above_hull_meV_per_atom": 0, "magnetic_order": "ferromagnetic"}, "notes_on_the_results": {"notes": ["Part of Pu 6d lies far down, among the s bands, which pull its lower mark down to −10.2 eV, and can pull its centre too, which comes out at −4.87 eV, so neither is given as a value.", "Within 1.5 eV of the Fermi level the density of states, per eV and atom and averaged over about 0.1 eV, is highest (1.29) at −1.40 eV. It stays above half of that from −1.83 to −0.48 eV, which reaches beyond those 1.5 eV. Within 1.5 eV of the Fermi level it is lowest (0.34) at +1.35 eV."]}, "run_times": {"this_property": ["Our DFT code, r²SCAN single point with density of states (10 atoms, 600 k-points, 3,564-point k-mesh for the density of states, spin-polarised): 1.9 min on 16 vCPUs (Intel Xeon)."]}}